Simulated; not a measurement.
{"formula": "CsCeCdS3", "space_group": "Cmcm", "property": "orbital make-up of the electronic states", "method": {"name": "r²SCAN+rVV10, with Löwdin's projections of the states", "program": "our DFT code", "known_error": "In our tests on 61 crystals, our DFT code and VASP agreed within 0.05 eV on a centre and 1 point on a share nine times in ten, but another choice of orbitals often changes a share by 10 to 60% of itself, and typically moves a centre by 0.1 eV, or by 0.3 for an early metal's d and 0.7 for a metal's p."}, "notes": ["Our DFT code projects the states on free atoms' orbitals, made orthogonal by Löwdin's method, and our own script averages over energy, so counts and shares are approximate.", "A shell's centre is the mean energy of the middle 80% of its filled states, over all its element's atoms, and its marks are the means around their 10% and 90% points. Its count includes its share of the bonds, so a formally empty shell has one too.", "In our tests against measurement (in arXiv:1505.05245 and arXiv:2007.11150), r²SCAN put the d states of Zn and Cd 1.6 to 3.2 eV too high.", "Energies are from the valence-band top, and states are counted down to −12 eV, or −17 for Cs 5p, Ce 5d, Cd 4d and S 3p. A shell may have gaps between its marks, so its centre is a mean and needn't be a level. Weight in a distant band can pull a mark far out, and the centre too.", "The shares of the highest filled and the lowest empty state are means over any states that are degenerate with them. Those within 0.3 eV can differ, since a flatter band nearby can outweigh that state.", "The rest of the states lies in shells that aren't named, such as most elements' outer s, or in no orbital, as between the atoms. Most metals' empty p shells aren't projected on, so their neighbours' counts and shares take in part of that weight.", "The empty d shell of Cs isn't projected on, so the other atoms' shares take in part of that weight.", "The d shell of Ce is wide enough to take in part of the neighbours' states, so its weight in the filled states can be too high.", "These states are calculated without spin–orbit coupling, which would split Ce 4f and Cs 5p.", "The remaining notes are on the crystal's structure and ground state.", "r²SCAN leaves the 4f electron of trivalent Ce at the Fermi level, which can make an insulator a metal. A partly filled 4f shell has several states in r²SCAN, and a calculation can end in one that is up to 0.1 eV per atom above the lowest.", "r²SCAN+rVV10 can choose the wrong magnetic order, or give one to a crystal that really has none."], "caution": "The crystal's structure or ground state is in some doubt; see the notes after the results.", "structure": {"cell": {"a": 4.269, "b": 15.203, "c": 11.074}, "sites": [["Cs", "4c", 0, 0.2603, 0.25], ["Ce", "4a", 0, 0, 0], ["Cd", "4c", 0, 0.5414, 0.25], ["S", "4c", 0, 0.9439, 0.25], ["S", "8f", 0, 0.3795, 0.5533]], "relaxed_in": "r²SCAN+rVV10", "starting_structure": "a calculated one from the Open Quantum Materials Database"}, "values": {"filled_shells": {"Cs 5p": {"electrons_per_atom": 6.0, "centre_eV": -9.19, "lower_mark_eV": -9.6, "upper_mark_eV": -9.0}, "Ce 5d": {"electrons_per_atom": 1.8, "centre_eV": null, "lower_mark_eV": null, "upper_mark_eV": -2.8}, "Ce 4f": {"electrons_per_atom": 1.3, "centre_eV": -0.31, "lower_mark_eV": -2.5, "upper_mark_eV": 0.0}, "Cd 4d": {"electrons_per_atom": 10.0, "centre_eV": -9.45, "lower_mark_eV": -9.8, "upper_mark_eV": -9.1}, "S 3p": {"electrons_per_atom": 4.9, "centre_eV": -3.11, "lower_mark_eV": -4.8, "upper_mark_eV": -2.2}}, "shares_within_0.3_eV_of_the_valence_band_top_percent": {"Ce 4f": 99}, "shares_within_0.3_eV_of_the_conduction_band_bottom_percent": {"Ce 4f": 91, "S 3p": 3, "Ce 5d": 2, "the rest": 3}, "shares_of_the_highest_filled_state_percent": {"Ce 4f": 100}, "shares_of_the_lowest_empty_state_percent": {"Ce 4f": 89, "Ce 5d": 7, "S 3p": 2, "the rest": 3}}, "ground_state": {"method": "r²SCAN+rVV10", "program": "our DFT code", "energy_above_hull_meV_per_atom": 0, "magnetic_order": "antiferromagnetic"}, "notes_on_the_results": {"notes": ["Part of Ce 5d lies far down, among the s bands, which pull its lower mark down to −12.9 eV, and can pull its centre too, which comes out at −4.70 eV, so neither is given as a value.", "The highest energy at which Cs 5p holds most of the states is −8.93 eV, and the next band begins 2.80 eV above that.", "The remaining notes are on the crystal's structure and ground state.", "Beside the open 4f shell of trivalent Ce, the gap in r²SCAN+rVV10 usually opens at the 4f levels, and one of this size was typically a third of HSE06's in our tests."]}, "run_times": {"this_property": ["Our DFT code, r²SCAN+rVV10 single point with density of states (24 atoms, 36 k-points, 280-point k-mesh for the density of states, spin-polarised): 4.5 min on 16 vCPUs (Intel Xeon)."]}}